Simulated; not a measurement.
{"formula": "PbAl(OH)2F3", "space_group": "P-1", "property": "infrared spectrum", "method": {"name": "r²SCAN+rVV10, from the harmonic vibrations at Γ and the Born charges, with the response to a field in r²SCAN", "program": "dft", "known_error": "In our tests of r²SCAN on 200 measured infrared and Raman lines of 41 crystals, half of the frequencies were within 1.6% and nine in ten within 7%, soft ones worst, but no intensity was compared with a measurement."}, "notes": ["By symmetry, the optical modes are 27Ag, seen in Raman spectra alone; and 24Au, seen in infrared spectra alone.", "Only a few kinds of bond are examined in naming a mode's motion, so it may also stretch others.", "The lines are at their harmonic, transverse frequencies. Stability away from Γ wasn't calculated. Intensities are areas, averaged over directions and for a mole of the formula as it's written. A relative one has the largest as 100, and is null where symmetry forbids the line. Only the main shares of the kinetic energy are given.", "Harmonic stretches of bonds to H lie several per cent above the real ones.", "The values leave out spin–orbit coupling.", "The remaining notes are on the crystal's structure and ground state.", "The gap in r²SCAN+rVV10 is typically 20 to 30% too narrow, by our tests.", "With spin–orbit coupling a gap in r²SCAN+rVV10 is usually too narrow, so it needn't be nearer the real one than the gap without."], "structure": {"cell": {"a": 5.047, "b": 6.154, "c": 6.784, "alpha": 104.53, "beta": 90.45, "gamma": 107.56}, "sites": [["Pb", "2i", 0.2034, 0.3164, 0.1913], ["Al", "2i", 0.1622, 0.1884, 0.6726], ["O", "2i", 0.0975, 0.8573, 0.5501], ["O", "2i", 0.0996, 0.8962, 0.1417], ["H", "2i", 0.2668, 0.8116, 0.5286], ["H", "2i", 0.2735, 0.8576, 0.1434], ["F", "2i", 0.2016, 0.4966, 0.773], ["F", "2i", 0.4233, 0.2002, 0.8625], ["F", "2i", 0.4388, 0.259, 0.5071]], "relaxed_in": "r²SCAN+rVV10", "starting_structure": "a measured one from the Crystallography Open Database"}, "values": {"infrared_active_lines": 24, "strongest_line_cm-1": 3497, "its_intensity_km_per_mol": 1844, "total_intensity_km_per_mol": 6045, "highest_polar_longitudinal_frequency_cm-1": 3565, "lines": [{"frequency_cm-1": 56, "symmetry": "Ag", "relative_intensity": null, "raman_active": true, "kinetic_energy": "Pb 97%"}, {"frequency_cm-1": 74, "symmetry": "Ag", "relative_intensity": null, "raman_active": true, "kinetic_energy": "Pb 88%"}, {"frequency_cm-1": 87, "symmetry": "Ag", "relative_intensity": null, "raman_active": true, "kinetic_energy": "Pb 91%"}, {"frequency_cm-1": 93, "symmetry": "Au", "relative_intensity": 5, "raman_active": false, "kinetic_energy": "Pb 35%, F 33%, Al 18%"}, {"frequency_cm-1": 102, "symmetry": "Ag", "relative_intensity": null, "raman_active": true, "kinetic_energy": "F 75%"}, {"frequency_cm-1": 109, "symmetry": "Au", "relative_intensity": 8, "raman_active": false, "kinetic_energy": "F 50%, Pb 31%"}, {"frequency_cm-1": 120, "symmetry": "Au", "relative_intensity": 8, "raman_active": false, "kinetic_energy": "F 60%, Pb 29%"}, {"frequency_cm-1": 145, "symmetry": "Ag", "relative_intensity": null, "raman_active": true, "kinetic_energy": "F 76%"}, {"frequency_cm-1": 167, "symmetry": "Au", "relative_intensity": 3, "raman_active": false, "kinetic_energy": "F 78%"}, {"frequency_cm-1": 174, "symmetry": "Ag", "relative_intensity": null, "raman_active": true, "kinetic_energy": "F 80%"}, {"frequency_cm-1": 187, "symmetry": "Au", "relative_intensity": 2, "raman_active": false, "kinetic_energy": "F 71%, O 20%"}, {"frequency_cm-1": 194, "symmetry": "Au", "relative_intensity": 3, "raman_active": false, "kinetic_energy": "F 81%"}, {"frequency_cm-1": 209, "symmetry": "Ag", "relative_intensity": null, "raman_active": true, "kinetic_energy": "F 71%, Al 18%"}, {"frequency_cm-1": 221, "symmetry": "Ag", "relative_intensity": null, "raman_active": true, "kinetic_energy": "F 80%"}, {"frequency_cm-1": 240, "symmetry": "Au", "relative_intensity": 1, "raman_active": false, "kinetic_energy": "F 54%, O 43%"}, {"frequency_cm-1": 242, "symmetry": "Ag", "relative_intensity": null, "raman_active": true, "kinetic_energy": "F 94%"}, {"frequency_cm-1": 276, "symmetry": "Ag", "relative_intensity": null, "raman_active": true, "kinetic_energy": "O 47%, F 40%"}, {"frequency_cm-1": 288, "symmetry": "Ag", "relative_intensity": null, "raman_active": true, "kinetic_energy": "O 51%, F 37%"}, {"frequency_cm-1": 318, "symmetry": "Au", "relative_intensity": 0, "raman_active": false, "kinetic_energy": "F 75%, O 16%"}, {"frequency_cm-1": 336, "symmetry": "Au", "relative_intensity": 12, "raman_active": false, "kinetic_energy": "F 59%, Al 24%, O 16%"}, {"frequency_cm-1": 357, "symmetry": "Ag", "relative_intensity": null, "raman_active": true, "kinetic_energy": "O 51%, F 38%"}, {"frequency_cm-1": 360, "symmetry": "Ag", "relative_intensity": null, "raman_active": true, "kinetic_energy": "F 67%, O 17%"}, {"frequency_cm-1": 365, "symmetry": "Au", "relative_intensity": 3, "raman_active": false, "kinetic_energy": "O 73%, F 18%", "motion": "shifts OH groups"}, {"frequency_cm-1": 374, "symmetry": "Ag", "relative_intensity": null, "raman_active": true, "kinetic_energy": "F 55%, O 34%"}, {"frequency_cm-1": 376, "symmetry": "Au", "relative_intensity": 5, "raman_active": false, "kinetic_energy": "F 56%, O 35%"}, {"frequency_cm-1": 404, "symmetry": "Au", "relative_intensity": 6, "raman_active": false, "kinetic_energy": "O 50%, F 38%"}, {"frequency_cm-1": 418, "symmetry": "Ag", "relative_intensity": null, "raman_active": true, "kinetic_energy": "O 71%, F 17%", "motion": "shifts OH groups"}, {"frequency_cm-1": 438, "symmetry": "Ag", "relative_intensity": null, "raman_active": true, "kinetic_energy": "O 63%, F 16%, Al 15%", "motion": "shifts OH groups"}, {"frequency_cm-1": 438, "symmetry": "Au", "relative_intensity": 8, "raman_active": false, "kinetic_energy": "O 54%, F 26%, Al 15%", "motion": "shifts OH groups"}, {"frequency_cm-1": 471, "symmetry": "Ag", "relative_intensity": null, "raman_active": true, "kinetic_energy": "O 48%, F 24%, Al 24%"}, {"frequency_cm-1": 485, "symmetry": "Au", "relative_intensity": 4, "raman_active": false, "kinetic_energy": "O 51%, F 38%"}, {"frequency_cm-1": 533, "symmetry": "Au", "relative_intensity": 12, "raman_active": false, "kinetic_energy": "F 67%, Al 29%", "motion": "stretches Al–F"}, {"frequency_cm-1": 535, "symmetry": "Ag", "relative_intensity": null, "raman_active": true, "kinetic_energy": "F 40%, Al 40%, O 20%", "motion": "stretches Al–F"}, {"frequency_cm-1": 557, "symmetry": "Au", "relative_intensity": 19, "raman_active": false, "kinetic_energy": "Al 45%, O 35%, F 17%", "motion": "stretches Al–O"}, {"frequency_cm-1": 561, "symmetry": "Ag", "relative_intensity": null, "raman_active": true, "kinetic_energy": "F 40%, Al 38%, O 20%", "motion": "stretches Al–F"}, {"frequency_cm-1": 586, "symmetry": "Au", "relative_intensity": 11, "raman_active": false, "kinetic_energy": "O 49%, Al 36%", "motion": "stretches Al–O"}, {"frequency_cm-1": 587, "symmetry": "Ag", "relative_intensity": null, "raman_active": true, "kinetic_energy": "O 71%, Al 17%", "motion": "shifts OH groups"}, {"frequency_cm-1": 602, "symmetry": "Au", "relative_intensity": 17, "raman_active": false, "kinetic_energy": "Al 49%, O 33%", "motion": "stretches Al–O and Al–F"}, {"frequency_cm-1": 622, "symmetry": "Ag", "relative_intensity": null, "raman_active": true, "kinetic_energy": "Al 51%, O 25%, F 21%", "motion": "stretches Al–O and Al–F"}, {"frequency_cm-1": 806, "symmetry": "Au", "relative_intensity": 13, "raman_active": false, "kinetic_energy": "H 94%", "motion": "turns OH groups"}, {"frequency_cm-1": 825, "symmetry": "Ag", "relative_intensity": null, "raman_active": true, "kinetic_energy": "H 95%", "motion": "turns OH groups"}, {"frequency_cm-1": 864, "symmetry": "Au", "relative_intensity": 11, "raman_active": false, "kinetic_energy": "H 92%", "motion": "turns OH groups"}, {"frequency_cm-1": 897, "symmetry": "Ag", "relative_intensity": null, "raman_active": true, "kinetic_energy": "H 95%", "motion": "turns OH groups"}, {"frequency_cm-1": 969, "symmetry": "Au", "relative_intensity": 8, "raman_active": false, "kinetic_energy": "H 93%", "motion": "turns OH groups"}, {"frequency_cm-1": 997, "symmetry": "Ag", "relative_intensity": null, "raman_active": true, "kinetic_energy": "H 94%", "motion": "turns OH groups"}, {"frequency_cm-1": 1055, "symmetry": "Au", "relative_intensity": 10, "raman_active": false, "kinetic_energy": "H 93%", "motion": "turns OH groups"}, {"frequency_cm-1": 1062, "symmetry": "Ag", "relative_intensity": null, "raman_active": true, "kinetic_energy": "H 92%", "motion": "turns OH groups"}, {"frequency_cm-1": 3457, "symmetry": "Ag", "relative_intensity": null, "raman_active": true, "kinetic_energy": "H 94%", "motion": "stretches O–H"}, {"frequency_cm-1": 3458, "symmetry": "Au", "relative_intensity": 59, "raman_active": false, "kinetic_energy": "H 94%", "motion": "stretches O–H"}, {"frequency_cm-1": 3496, "symmetry": "Ag", "relative_intensity": null, "raman_active": true, "kinetic_energy": "H 94%", "motion": "stretches O–H"}, {"frequency_cm-1": 3497, "symmetry": "Au", "relative_intensity": 100, "raman_active": false, "kinetic_energy": "H 94%", "motion": "stretches O–H"}]}, "ground_state": {"method": "r²SCAN+rVV10", "program": "dft", "energy_above_hull_meV_per_atom": 0, "magnetic_order": "none"}, "notes_on_the_results": {"notes": ["The Born charges, as means over directions and each element's atoms, are 3.05 for Pb, 2.91 for Al, −1.62 for O, 0.61 for H and −1.32 for F. A line's dipole needn't follow from the mean Born charges, since their principal values run from −2.02 to −1.30 for O, from 0.27 to 1.19 for H and from −1.74 to −0.88 for F."]}, "run_times": {"this_property": ["r²SCAN+rVV10 finite-difference Γ-point phonons with their ground state (18 atoms, 60 k-points): 2.4 min on 16 vCPUs (AMD EPYC).", "r²SCAN DFPT permittivity and Born charges with their ground state (18 atoms, 60 k-points, further k-points of its own for the field's response): 13 s on 16 vCPUs (AMD EPYC).", "Together these used 42 vCPU-minutes."]}}